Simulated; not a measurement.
{"formula": "PdPtSb", "space_group": "Pnma", "property": "Bader charges", "method": {"name": "r²SCAN, with Bader's analysis of the density", "program": "our DFT code", "known_error": "In our tests on over 100 crystals, our DFT code's and VASP's mean charges of an element differed by 0.01 e in the median, and by about 0.3 e at most, in perchlorates, where our DFT code's match a calculation with all the electrons."}, "notes": ["A Bader charge is not an oxidation state: in a salt it's usually smaller, and in an alloy it also counts how the atoms share the space.", "Our own script averages the atoms' charges, and gives any maximum of the density on a bond between two like atoms of a non-metal or metalloid to those atoms.", "Electrons between the atoms, as in an electride, count as an atom's unless the density has a maximum there.", "The values leave out spin–orbit coupling."], "structure": {"cell": {"a": 7.953, "b": 4.507, "c": 6.144}, "sites": [["Pd", "4c", 0.062, 0.25, 0.127], ["Pt", "4c", 0.4067, 0.25, 0.9191], ["Sb", "4c", 0.2502, 0.25, 0.5343]], "relaxed_in": "r²SCAN", "starting_structure": "a calculated one from the Alexandria database"}, "values": {"mean_charges_e": {"Pd": -0.16, "Pt": -0.61, "Sb": 0.77}, "mean_basin_volumes_Å3": {"Pd": 17.4, "Pt": 19.8, "Sb": 17.9}}, "ground_state": {"method": "r²SCAN", "program": "our DFT code", "energy_above_hull_meV_per_atom": 82, "magnetic_order": "none"}, "run_times": {"this_property": ["Our DFT code, r²SCAN single point with Bader charges (12 atoms, 420 k-points): 26 s on 16 vCPUs (Intel Xeon)."]}}